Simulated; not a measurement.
{"formula": "Mg2In3TiS8", "space_group": "R-3m", "property": "refractive index and optical absorption", "method": {"name": "r²SCAN by independent particles, moved to HSE06's gap, without excitons, local fields, phonons or spin–orbit coupling", "program": "dft", "known_error": "We have no test on magnets, and in our tests on 54 other crystals with direct gaps over 1.2 eV, it missed the refractive index measured below the gap by 3% on average."}, "notes": ["Spin–orbit coupling, which is left out, may change the gap and this spectrum.", "HSE06 can hold up moments and open a false gap in a compound that is really a metal, as many with one d electron or a mixed valence are.", "The onsets share the error of HSE06's gap. In our tests on 44 magnetic insulators of 3d metals, HSE06 missed the measured gap, mostly an edge of absorption, by 0.7 eV on average, and was usually too wide.", "Coordinates of k are in the reciprocal axes of the conventional cell.", "The remaining notes are on the crystal's structure and ground state.", "r²SCAN can choose the wrong magnetic order, or give one to a crystal that really has none."], "caution": "Some of these results are doubtful; see the notes after them.", "values": {"refractive_index_at_long_wavelengths": 2.37, "electronic_permittivity": 5.63, "refractive_index_at_589_nm": 2.61, "refractive_index_at_589_nm_by_polarisation": {"across c": 2.56, "along c": 2.77}, "birefringence_at_long_wavelengths": 0.109, "birefringence_at_589_nm": 0.214, "abbe_number": null, "onset_of_direct_absorption_at_1_per_μm_eV": 2.02, "onset_above_band_gap_eV": 0.14, "onset_of_direct_absorption_at_10_per_μm_eV": 2.06, "direct_absorption_at_589_nm_per_μm": 12, "efficiency_of_an_ideal_solar_cell_0.5_μm_thick_by_direct_absorption_percent": 12.7}, "structure": {"cell": {"a": 7.609, "c": 18.368}, "sites": [["Mg", "6c", 0, 0, 0.3759], ["In", "9d", 0.5, 0, 0.5], ["Ti", "3a", 0, 0, 0], ["S", "6c", 0, 0, 0.2423], ["S", "18h", 0.1546, 0.8454, 0.0815]], "relaxed_in": "r²SCAN", "starting_structure": "a calculated one from the Materials Project"}, "ground_state": {"method": "r²SCAN", "program": "dft", "energy_above_hull_meV_per_atom": 33, "magnetic_order": "ferromagnetic", "kind_of_order_is_decided_in_this_method": false}, "notes_on_the_results": {"notes": ["Every transition is moved up by 1.36 eV, which makes the least direct gap 2.02 eV, as in HSE06. The band gap in HSE06 is 1.88 eV, and without phonons nothing is absorbed between the two.", "The transition across r²SCAN's least direct gap, at a point near k = (0.4, 0.2, 0.5), is weak: its Kane energy 2|p|²/m is 0.06 eV, as a mean over polarisations (0.02 across c and 0.14 along c). The first transition at that point whose mean Kane energy is 1 eV or more lies 2.78 eV higher. But absorption is strong just above that gap, so the transition across the least direct gap doesn't describe the edge.", "Up to 9 eV, the mean ε₂, smoothed, has peaks of 2.1 at 2.1 eV and 10 at 7.5 eV.", "Light of 589 nm lies above the direct gap, so the index there is the real part of a complex one, which we haven't tested and which can change fast with the wavelength. The mean index doesn't rise from 656 nm to 486, where it is 2.61 and 2.36, so it has no Abbe number.", "Sunlight (AM1.5G) offers 17.4 mA/cm² above the band gap of 1.88 eV, of which a film 500 nm thick on a mirror, with no reflection at its front, absorbs 8.8 by direct transitions. With only the radiative loss of a perfect absorber with that gap, a film's efficiency would be 12.7%. That is as uncertain as the absorption near the edge.", "The shift exceeds the gap that it corrects, so the strength of the absorption near the edge is uncertain. Where that absorption is strong, the index is uncertain too, even at long wavelengths. In a magnet one shift for all transitions is crude, and those within an ion's own shell, which colour many such crystals, are missing.", "The remaining notes are on the crystal's structure and ground state.", "The magnetic order is undecided, since the lowest states are too close to rank with confidence.", "The gap depends on the order: in r²SCAN and on the same k-points, another state, with opposed spins and no net moment, has a gap that is 0.06 eV wider.", "Without a U, the gap in r²SCAN of a compound with moments on an open d shell can be several times too narrow."]}, "run_times": {"this_property": ["HSE06 single point with band energies (14 atoms, 3×3×3 k-mesh, bands at 6 k-points, spin-polarised): 50 s on 16 vCPUs (AMD EPYC).", "r²SCAN single point with independent-particle optics, 2 runs (14 atoms, 128 k-points, spin-polarised): 49 s (1 k-point for the optics, 26 empty bands) and 28 min (63 empty bands) on 4 vCPUs (AMD EPYC).", "Together these used 2.1 vCPU-hours."]}}